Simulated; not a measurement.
{"formula": "Y2NiPt", "space_group": "Pmn2_1", "property": "orbital make-up of the electronic states", "method": {"name": "r²SCAN, with Löwdin's projections of the states", "program": "our DFT code", "known_error": "In our tests on 61 crystals, our DFT code and VASP agreed within 0.05 eV on a centre and 1 point on a share nine times in ten, but another choice of orbitals often changes a share by 10 to 60% of itself, and typically moves a centre by 0.1 eV, or by 0.3 for an early metal's d and 0.7 for a metal's p."}, "notes": ["Our DFT code projects the states on free atoms' orbitals, made orthogonal by Löwdin's method, and our own script averages over energy, so counts and shares are approximate.", "A shell's centre is the mean energy of the middle 80% of its filled states, over all its element's atoms, and its marks are the means around their 10% and 90% points. Its count includes its share of the bonds, so a formally empty shell has one too.", "Energies are from the Fermi level, and states are counted down to −12 eV, or −17 for Y 4d. A shell may have gaps between its marks, so its centre is a mean and needn't be a level. Weight in a distant band can pull a mark far out, and the centre too.", "Densities of states are of both spins, and are converged to about 5%, except beside narrow peaks and in dips. Those at the Fermi level are averaged over about 0.1 eV, so beside a steep edge they take in its tail.", "The rest of the states lies in shells that aren't named, such as most elements' outer s, or in no orbital, as between the atoms. Most metals' empty p shells aren't projected on, so their neighbours' counts and shares take in part of that weight.", "The d shell of Y is wide enough to take in part of the neighbours' states, so its weight in the filled states and at the Fermi level can be too high.", "These states are calculated without spin–orbit coupling, which would split Pt 5d."], "structure": {"cell": {"a": 4.299, "b": 7.163, "c": 5.502}, "sites": [["Y", "2a", 0, 0.0691, 0], ["Y", "2a", 0, 0.5708, 0.2333], ["Ni", "2a", 0, 0.2096, 0.5013], ["Pt", "2a", 0, 0.7111, 0.7337]], "relaxed_in": "r²SCAN", "starting_structure": "a calculated one from the Open Quantum Materials Database"}, "values": {"filled_shells": {"Y 4d": {"electrons_per_atom": 2.0, "centre_eV": -2.34, "lower_mark_eV": -4.5, "upper_mark_eV": -0.3}, "Ni 3d": {"electrons_per_atom": 8.9, "centre_eV": -1.53, "lower_mark_eV": -2.6, "upper_mark_eV": -1.1}, "Pt 5d": {"electrons_per_atom": 9.0, "centre_eV": -3.77, "lower_mark_eV": -4.3, "upper_mark_eV": -2.3}}, "states_at_the_fermi_level_per_eV_per_atom": 0.66, "mean_states_per_eV_per_atom_in_ranges_from_the_fermi_level": {"−1.5 to 0 eV": 1.22, "−0.3 to 0 eV": 0.59, "0 to 0.3 eV": 0.67, "0 to 1.5 eV": 0.8}, "shares_at_the_fermi_level_percent": {"Y 4d": 60, "Ni 3d": 11, "Pt 5d": 5, "the rest": 24}, "states_at_the_fermi_level_per_eV_per_atom_of_its_element": {"Y 4d": 0.79, "Ni 3d": 0.3, "Pt 5d": 0.12}}, "ground_state": {"method": "r²SCAN", "program": "our DFT code", "energy_above_hull_meV_per_atom": 0, "magnetic_order": "none"}, "notes_on_the_results": {"notes": ["Within 1.5 eV of the Fermi level the density of states, per eV and atom and averaged over about 0.1 eV, is highest (4.12) at −1.45 eV. It stays above half of that from −1.78 to −1.18 eV, which reaches beyond those 1.5 eV. Within 1.5 eV of the Fermi level it is lowest (0.34) at −0.95 eV."]}, "run_times": {"this_property": ["Our DFT code, r²SCAN single point with density of states (8 atoms, 280 k-points, 1,620-point k-mesh for the density of states): 43 s on 16 vCPUs (AMD EPYC)."]}}